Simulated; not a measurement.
{"formula": "LiAg2US4", "space_group": "P2/m", "property": "altermagnetism and spin splitting", "method": {"name": "r²SCAN", "program": "dft", "known_error": "Its classing of a given order agreed with a second analysis for all 137 antiferromagnets in our tests, so it is as sure as the calculated order and structure."}, "notes": ["The values leave out spin–orbit coupling.", "The remaining notes are on the crystal's structure and ground state.", "A partly filled 5f shell has several states in r²SCAN, and a calculation can end in one that is up to 0.1 eV per atom above the lowest, with another gap and another ranking of the magnetic orders.", "The moments on uranium are the spins alone, without the orbital moment, which opposes the spin and is usually as large or larger. The real moments on uranium, and their order, may be quite different, or they may vanish.", "r²SCAN puts the filled 5f levels of uranium too high and the empty ones too low, so the real gap may be much wider than r²SCAN's.", "The ground state's two gaps alone don't show whether spin–orbit coupling has inverted the bands.", "With spin–orbit coupling a gap in r²SCAN is usually too narrow, unless the bands are inverted, so it needn't be nearer the real one than the gap without.", "r²SCAN can choose the wrong magnetic order, or give one to a crystal that really has none."], "values": {"is_altermagnet": false, "largest_spin_moment_within_a_sphere_μB": 1.25}, "structure": {"cell": {"a": 6.313, "b": 4.037, "c": 6.53, "beta": 107.36}, "sites": [["Li", "1a", 0, 0, 0], ["Ag", "1e", 0.5, 0.5, 0], ["Ag", "1g", 0.5, 0, 0.5], ["U", "1f", 0, 0.5, 0.5], ["S", "2m", 0.2289, 0, 0.7387], ["S", "2n", 0.2373, 0.5, 0.2449]], "relaxed_in": "r²SCAN", "starting_structure": "a calculated one from the Alexandria database"}, "ground_state": {"method": "r²SCAN", "program": "dft", "energy_above_hull_meV_per_atom": 25, "magnetic_order": "antiferromagnetic"}, "notes_on_the_results": {"notes": ["In the calculated order, spins are opposed in all of the U–U pairs at 4.04 Å. The real crystal's pattern can be another.", "It isn't an altermagnet, since a translation takes one spin's atoms to the other's, which makes the two spins' bands the same at every k-point. None of the orders that were searched is one."]}}